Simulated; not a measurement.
{"formula": "RbK2TiBr6", "space_group": "P1", "property": "Bader charges", "method": {"name": "r²SCAN+U+rVV10 (U = 1.4 eV on Ti), with Bader's analysis of the density", "program": "our DFT code", "known_error": "In our tests on over 100 crystals, our DFT code's and VASP's mean charges of an element differed by 0.01 e in the median, and by about 0.3 e at most, in perchlorates, where our DFT code's match a calculation with all the electrons."}, "notes": ["A Bader charge is not an oxidation state: in a salt it's usually smaller, and in an alloy it also counts how the atoms share the space.", "Our own script averages the atoms' charges, and gives any maximum of the density on a bond between two like atoms of a non-metal or metalloid to those atoms.", "The remaining notes are on the crystal's structure and ground state.", "In our tests on five chlorides and bromides, the gap in r²SCAN with a U was up to 1.5 eV too narrow.", "r²SCAN+U+rVV10 can choose the wrong magnetic order, or give one to a crystal that really has none.", "A U can give moments to a compound with one d electron that really has none, as it does the metal SrVO₃, and VO₂, whose ions really pair.", "With a U, an order of the d orbitals can distort a crystal far more than it really does."], "caution": "The crystal's structure or ground state is in some doubt; see the notes after the results.", "values": {"mean_charges_e": {"Rb": 0.84, "K": 0.86, "Ti": 1.83, "Br": -0.73}, "mean_basin_volumes_Å3": {"Rb": 28.0, "K": 22.7, "Ti": 10.5, "Br": 42.9}}, "structure": {"cell": {"a": 7.911, "b": 7.916, "c": 7.995, "alpha": 90.14, "beta": 119.59, "gamma": 119.63}, "sites": [["Rb", "1a", 0, 0, 0], ["K", "1a", 0.5568, 0.2786, 0.8358], ["K", "1a", 0.5829, 0.7932, 0.3746], ["Ti", "1a", 0.9847, 0.4922, 0.4753], ["Br", "1a", 0.0782, 0.3932, 0.2373], ["Br", "1a", 0.0914, 0.2768, 0.6979], ["Br", "1a", 0.4239, 0.8185, 0.6959], ["Br", "1a", 0.5513, 0.1622, 0.2373], ["Br", "1a", 0.8484, 0.6875, 0.2383], ["Br", "1a", 0.8817, 0.6054, 0.6979]], "relaxed_in": "r²SCAN+U+rVV10 (U = 1.4 eV on Ti)", "starting_structure": "a calculated one from the Alexandria database"}, "ground_state": {"method": "r²SCAN+U+rVV10", "program": "our DFT code", "energy_above_hull_meV_per_atom": 50, "magnetic_order": "ferromagnetic", "kind_of_order_is_decided_in_this_method": false}, "notes_on_the_results": {"notes": ["The basins leave out 5% of the cell, where the density is under 0.001 electrons per bohr³.", "The remaining notes are on the crystal's structure and ground state.", "The crystal's structure is within 0.1 Å of space group R3.", "The crystal's relaxation began in space group R3 with 10 atoms in the primitive cell, and didn't keep that symmetry.", "The magnetic order is undecided, since the lowest states are too close to rank with confidence. The spins lie 7.9 Å or more apart and hardly couple, so they would be paramagnetic at all but the lowest temperatures."]}, "run_times": {"this_property": ["Our DFT code, r²SCAN+U+rVV10 single point with Bader charges (10 atoms, 144 k-points, spin-polarised): 98 s on 16 vCPUs (Intel Xeon)."]}}